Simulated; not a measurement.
{"formula": "Tl3Bi2SbTe6", "space_group": "C2/m", "property": "electric field gradients and quadrupole couplings", "method": {"name": "r²SCAN+rVV10", "program": "dft", "known_error": "These runs use's own PAW data, which differ from the ground state's."}, "notes": ["Spin–orbit coupling is left out, which can move the gradients at and beside Tl, Bi, Sb and Te. In our tests it moved some heavy elements' by next to nothing, and Bi's in Bi₂Se₃ by over half.", "We haven't compared a gradient at Tl1 and Tl2 with measurement, so the known error doesn't cover it.", "The remaining notes are on the crystal's structure and ground state.", "The ground state's two gaps alone don't show whether spin–orbit coupling has inverted the bands.", "Without spin–orbit coupling, the gap in r²SCAN+rVV10 of a compound of Pb, Bi or Po can be far wider than the real one, as it is in PbTe and Bi₂Te₃.", "With spin–orbit coupling a gap in r²SCAN+rVV10 is usually too narrow, unless the bands are inverted, so it needn't be nearer the real one than the gap without."], "values": {"sites": {"Tl1": {"Vzz_1e21_V_per_m2": -4.63, "asymmetry": 0.03}, "Tl2": {"Vzz_1e21_V_per_m2": -4.48, "asymmetry": 0.01}, "Bi": {"Vzz_1e21_V_per_m2": -1.23, "asymmetry": 0.22, "Vzz_axis": "at 47° to its shortest bond (to Te)", "isotope": "209Bi", "quadrupole_coupling_size_MHz": 12.6, "highest_NQR_line_MHz": 2.09}, "Sb": {"Vzz_1e21_V_per_m2": -0.58, "asymmetry": 0.37, "isotope": "121Sb", "quadrupole_coupling_size_MHz": 7.61, "highest_NQR_line_MHz": 2.23}, "Te1": {"Vzz_1e21_V_per_m2": 3.45, "asymmetry": 0.18}, "Te2": {"Vzz_1e21_V_per_m2": 3.65, "asymmetry": 0.4}}}, "structure": {"cell": {"a": 7.783, "b": 13.482, "c": 8.245, "beta": 108.33}, "sites": [["Tl", "2a", 0, 0, 0], ["Tl", "4g", 0, 0.33, 0], ["Bi", "4h", 0, 0.1662, 0.5], ["Sb", "2d", 0, 0.5, 0.5], ["Te", "4i", 0.2478, 0, 0.7259], ["Te", "8j", 0.238, 0.3362, 0.7233]], "relaxed_in": "r²SCAN+rVV10", "starting_structure": "a calculated one from the Alexandria database"}, "ground_state": {"method": "r²SCAN+rVV10", "program": "dft", "energy_above_hull_meV_per_atom": 1, "magnetic_order": "none"}, "notes_on_the_results": {"notes": ["The gradients are for atoms at rest. Vzz is the tensor's principal value of largest size. A coupling is the size of eQVzz/h, for the isotope's tabulated quadrupole moment Q (Stone, IAEA, INDC(NDS)-0833, 2021, and for Bi arXiv:2503.19488). A site's number counts its element's sites in the structure's order.", "By Löwdin's projections in the DFT code, Bi's p orbital along the axis of Vzz holds 0.85 electrons, and the two across it 0.86 each on average. These counts move charge from anions to cations, so they compare only between sites with like neighbours, and to about 0.03 electron. In our tests an imbalance of under 0.2 electron followed the gradient poorly."]}, "run_times": {"this_property": ["r²SCAN+rVV10 single point with electric field gradients (12 atoms, 8×8×8 k-mesh): 36 s on 16 vCPUs (Intel Xeon).", "r²SCAN+rVV10 single point with electric field gradients on a coarser k-mesh as a check (12 atoms, 240 k-points): 1.8 min on 4 vCPUs (Intel Xeon).", "r²SCAN+rVV10 single point (12 atoms, 100 k-points): 20 s on 16 vCPUs (Intel Xeon).", "Together these used 22 vCPU-minutes."]}}